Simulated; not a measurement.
{"formula": "Bi4NbO8Br", "space_group": "Pbcn", "property": "point defect", "of": {"defect": "Br vacancy"}, "method": {"name": "HSE06 supercell at one k-point, with the atoms held where r²SCAN left them after a search in PBEsol, and corrected for its size", "program": "VASP 6.6.1, with our DFT code for the band gap and the permittivities, and pydefect 0.10.1 for the correction", "known_error": "Seven anion vacancies' levels were 0.5 eV from measured ones on average."}, "notes": ["The remaining notes are on the crystal's structure and ground state.", "With spin–orbit coupling a gap in r²SCAN is usually too narrow, so it needn't be nearer the real one than the gap without."], "caution": "Some of these results are doubtful; see the notes after them.", "values": {"host_band_gap_eV": 2.79, "stable_charges": [1, 0], "transition_levels": [{"charges": "+1/0", "above_valence_band_eV": 2.79, "below_conduction_band_eV": 0.0, "kind": "shallow donor"}]}, "structure": {"cell": {"a": 5.52, "b": 5.577, "c": 29.411}, "sites": [["Bi", "8d", 0.0095, 0.4906, 0.0725], ["Bi", "8d", 0.0224, 0.0599, 0.8405], ["Nb", "4c", 0, 0.5049, 0.25], ["O", "8d", 0.094, 0.4303, 0.8141], ["O", "8d", 0.2426, 0.2538, 0.6096], ["O", "8d", 0.2481, 0.2035, 0.7357], ["O", "8d", 0.2498, 0.2444, 0.8918], ["Br", "4a", 0, 0, 0]], "relaxed_in": "r²SCAN", "starting_structure": "a calculated one from the Materials Project"}, "ground_state": {"method": "r²SCAN", "program": "our DFT code", "energy_above_hull_meV_per_atom": 0, "magnetic_order": "none"}, "notes_on_the_results": {"notes": ["By its imaginary polar vibration the perfect crystal would distort at 0 K, and these numbers are for the undistorted form.", "Charges from +1 to −1 were calculated, in a supercell of 224 atoms whose images lie 11.2 Å apart. There, at one mean-value k-point, away from Γ, VASP relaxed five defect structures with PBEsol, and then, with r²SCAN, the best at each charge that the defect held. A relaxation stops, often at its first step in the second functional, once it is predicted to gain under 4 meV more in the first or 8 meV in the second, and that gain is counted. One that runs out of steps may have up to 50 meV left. The size correction (after Kumagai and Oba) uses a static permittivity taken as 29 to 42 by axis. In our DFT code's perturbation theory with r²SCAN a polar vibration is imaginary, at 43i cm⁻¹, so the crystal has no static permittivity of its own, and that vibration is taken as real and very soft.", "VASP then ran HSE06 on three of the defect's structures and on the perfect cell, with the atoms held. Those are the states that were stable in r²SCAN or might become so, and the hybrid hasn't tested any other charge. The valence-band top is the perfect cell's highest level, moved by r²SCAN's step from its k-point to the true top, and the gap of 2.8 eV is HSE06's by our DFT code. These values leave out spin–orbit coupling, which narrows the ground state's gap by 0.24 eV.", "As the Fermi level rises through the gap, the defect's charge goes from +1 to 0. (+1/0) is shallow: no deeper state of its electron was found, and a hydrogen-like model with a calculated band mass of 0.36 free-electron masses binds it by under 0.01 eV. No negative state was found to be stable in the gap (though the crossing (+1/−1) lies only 0.14 eV inside the conduction band).", "Counting from the valence-band top, the study from r²SCAN's energies, in the same gap, has (+1/0) shallow, under 0.01 eV from the conduction-band bottom by a hydrogen-like model.", "At a charge of +1, its 8 nearest Bi (at first 3.45 to 3.55 Å away) move about 0.05 Å outwards, its 8 nearest O (at first 3.73 to 3.78 Å away) move by under 0.05 Å on average, and its 4 nearest Br (at first 3.92 Å away) move about 0.05 Å inwards.", "A shallow level's depth isn't the hybrid's own, since the model takes its mass and permittivity from the study in r²SCAN. In such a compound of Bi and Nb, HSE06's gap may be too wide as well as too narrow, and the levels' depths err with it.", "The remaining notes are on the crystal's structure and ground state.", "The crystal's relaxation began in space group Pna2_1 with 56 atoms in the primitive cell, and ended within 0.03 Å of the higher symmetry of space group Pbcn.", "The ground state's band edges weren't searched for again with spin–orbit coupling, so its gap with that may be too wide.", "Without spin–orbit coupling, a wide gap in r²SCAN of an oxide of Bi is typically within about 10% of the measured edge of absorption."]}, "run_times": {"this_property": ["Our DFT code, r²SCAN single point, 2 runs (56 atoms): 14 s (18 k-points) and 39 s (48 k-points) on 16 vCPUs (AMD EPYC).", "Our DFT code, HSE06 single point with band energies (56 atoms, 12 k-points, bands at 2 k-points): 5.7 min on 32 vCPUs (AMD EPYC).", "Our DFT code, r²SCAN single point with band energies (56 atoms, 30 k-points, bands at 4 k-points): 25 s on 16 vCPUs (AMD EPYC).", "Our DFT code, r²SCAN DFPT Γ-point phonons, permittivity and Born charges with their ground state (56 atoms, 25 k-points, further k-points of its own for the field's response): 8.0 min on 16 vCPUs (AMD EPYC).", "pydefect, finite-size charge corrections, 7 runs: 3 to 5 s each on 4 vCPUs (AMD EPYC), summing to 30 s.", "Its runs, timed or not, include those on the perfect crystal, and the semilocal search for the defect's structures."]}}